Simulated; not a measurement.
{"formula": "Rb2UBr4Cl2", "space_group": "C2/m", "property": "Bader charges", "method": {"name": "r²SCAN+U (U = 1 eV on uranium), with Bader's analysis of the density", "program": "our DFT code", "known_error": "In our tests on over 100 crystals, our DFT code's and VASP's mean charges of an element differed by 0.01 e in the median, and by about 0.3 e at most, in perchlorates, where our DFT code's match a calculation with all the electrons."}, "notes": ["A Bader charge is not an oxidation state: in a salt it's usually smaller, and in an alloy it also counts how the atoms share the space.", "Our own script averages the atoms' charges, and gives any maximum of the density on a bond between two like atoms of a non-metal or metalloid to those atoms.", "The values leave out spin–orbit coupling.", "The remaining notes are on the crystal's structure and ground state.", "The ground state's moments on uranium are the spins alone, without the orbital moments that spin–orbit coupling brings. The real moments on uranium, and their order, may be quite different, or they may vanish.", "In our tests on UO₂, CeO₂ and CeF₃, the gap in r²SCAN+U was about 1 to 3 eV too narrow (against the measured gaps in Chen and Kaltsoyannis, J. Phys. Chem. C 126, 11426, 2022; Lukens et al., Chemical Science, 2023; and Itoh et al., Journal of Luminescence, 2009).", "With spin–orbit coupling a gap in r²SCAN+U is usually too narrow, so it needn't be nearer the real one than the gap without.", "r²SCAN+U can choose the wrong magnetic order, or give one to a crystal that really has none."], "caution": "The crystal's structure or ground state is in some doubt; see the notes after the results.", "values": {"mean_charges_e": {"Rb": 0.89, "U": 2.31, "Br": -0.68, "Cl": -0.69}, "mean_basin_volumes_Å3": {"Rb": 30.8, "U": 19.6, "Br": 41.3, "Cl": 34.5}}, "structure": {"cell": {"a": 12.86, "b": 7.789, "c": 6.35, "beta": 96.35}, "sites": [["Rb", "4i", 0.3398, 0, 0.7205], ["U", "2a", 0, 0, 0], ["Br", "8j", 0.0998, 0.2571, 0.7874], ["Cl", "4i", 0.1558, 0, 0.2967]], "relaxed_in": "r²SCAN+U (U = 1 eV on uranium)", "starting_structure": "a calculated one from the Alexandria database"}, "ground_state": {"method": "r²SCAN+U", "program": "our DFT code", "energy_above_hull_meV_per_atom": 6, "magnetic_order": "ferromagnetic", "kind_of_order_is_decided_in_this_method": false}, "notes_on_the_results": {"notes": ["The remaining notes are on the crystal's structure and ground state.", "The magnetic order is undecided, since the lowest states are too close to rank with confidence.", "The gap depends on the order: in r²SCAN+U and on the same k-points, another state, with opposed spins and no net moment, has a gap that is 0.10 eV wider."]}, "run_times": {"this_property": ["Our DFT code, r²SCAN+U single point with Bader charges (9 atoms, 144 k-points, spin-polarised): 19 s on 16 vCPUs (Intel Xeon)."]}}